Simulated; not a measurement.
{"material": "amorphous Ge₂₆Sb₁₃As₅Se₅₆", "nominal_atomic_percent": {"As": 5.0, "Ge": 26.0, "Sb": 13.0, "Se": 56.0}, "how_its_cells_were_made": "A learned potential (a NEP) cooled 6 melts of about 100 atoms (starting temperature 1200 K) at 0.7 K/ps, under 0.3 GPa, and another, PET-MAD, annealed them. VASP, in r²SCAN+rVV10 without spin, then relaxed each glass's atoms and volume at 0 K. The melts were cooled under a load, which was chosen to bring six trial glasses near their measured densities. So fast a quench leaves more disorder than a real glass has, and the composition may really crystallise or unmix.", "cells": 6, "density": {"method": "The volume that VASP's r²SCAN+rVV10 gave after the learned potential's quench.", "known_error": "It was about 4% under the measured density in 32 chalcogenide glasses and films.", "g_per_cm3": 4.69}, "thermal_conductivity": {"method": "Calculated by the harmonic theory of Allen and Feldman, in r²SCAN+rVV10 without spin, by our plane-wave PAW DFT code. That relaxed each cell's atoms again at its volume, to 0.003 eV/Å, and found its force constants by perturbation theory, at 300 eV and Γ. They were interpolated to 4×4×4 wavevectors, with the long-ranged forces of the Born charges. Those forces are left out in cell 5, where the filled and empty levels at that k-point, which may be a defect's, lie within 0.5 eV, and the levels there are smeared by 0.05 eV. A mode's diffusivity sums its couplings to the others by the heat flux, and we gave that sum's delta function a Gaussian's standard deviation of 0.38 to 0.39 meV, which is four spacings of the lower half of the modes. The modes have Bose–Einstein statistics, and the structure is frozen at every temperature. Anharmonicity, the long free paths of sound waves, any electrons' heat and a film's interfaces are left out.", "known_error": "It usually reads low, and it failed its check on changes. For about 35 chalcogenide glasses and films at room temperature, it gave a median of about 0.75 of the measured value, and 0.6 to 1.15 for eight in ten. Most bulk selenides read about 0.7, as did Ge₂Sb₂Te₅, the best-measured film, while one laboratory's films and two Te-rich glasses mostly read high. It followed the changes among bulk Ge–Ga–Se glasses, but among like tellurides it did worse than assuming none. Other temperatures are unchecked, and many such glasses soften or crystallise below 600 K.", "numerical_tests": "In tests on about ten chalcogenide cells, another k-point moved the value at 300 K by up to 4%, and the recommended 500 eV by about 1% at most. Leaving out the Born charges' forces lowered it by 2 to 6%. VASP's force constants, with our own sum, gave 7% more in one cell. Twice the atoms moved GeSe₂'s by −1 ± 3%.", "cautions": ["Some of these results are doubtful; see the notes after them."], "at_300_k_w_per_m_k": 0.157, "its_standard_error_over_the_cells": 0.002, "by_cell_at_300_k_w_per_m_k": {"1": 0.157, "2": 0.164, "3": 0.164, "4": 0.153, "5": 0.153, "6": 0.153}, "thermal_diffusivity_at_300_k_mm2_per_s": 0.117, "by_temperature_w_per_m_k": {"100 K": 0.142, "150 K": 0.151, "200 K": 0.154, "250 K": 0.156, "300 K": 0.157, "400 K": 0.158, "500 K": 0.159, "600 K": 0.159}, "notes_on_the_results": {"cautions": ["In cell 1, some interpolated modes away from Γ are imaginary, and are left out."]}}, "minimum_thermal_conductivity": {"method": "Cahill and Pohl's formula, for comparison, with the speeds of sound from Voigt's averages of VASP's r²SCAN+rVV10 elastic constants. For those a learned potential proposed how the ions follow a strain.", "known_error": "It reads high. For about 35 chalcogenides, the value at 300 K was a median 1.3 times the measured one, and 1.1 to 2.1 for eight in ten. Such cells' Young's moduli average about 14% under the measured ones, so the speeds are probably a little low.", "longitudinal_and_transverse_speeds_km_per_s": [2.39, 1.31], "at_300_k_w_per_m_k": 0.29, "at_high_temperature_w_per_m_k": 0.29}, "thermodynamics": {"method": "Our harmonic sums over the same r²SCAN+rVV10 modes of our DFT code, at constant volume.", "known_error": "They weren't checked against measurements. They leave out anharmonicity, expansion, the glass transition and the configurational entropy.", "heat_capacity_j_per_g_k": {"100 K": 0.213, "150 K": 0.253, "200 K": 0.272, "250 K": 0.281, "300 K": 0.287, "400 K": 0.293, "500 K": 0.296, "600 K": 0.298}, "vibrational_entropy_at_300_k_j_per_k_and_mole_of_atoms": 41.4, "zero_point_energy_mev_per_atom": 25.9}, "vibrations": {"method": "Our sums over the same harmonic r²SCAN+rVV10 modes and Allen–Feldman diffusivities of our DFT code, with the cells pooled. A participation ratio is 1 where all atoms share a mode's energy equally.", "known_error": "They weren't checked against measurements. In four cells of various glasses, VASP's wavenumbers agreed within about 5 cm⁻¹ (root mean square). So small a cell describes the lowest band poorly, and overstates a localised mode's participation ratio.", "columns": ["per cent of the modes", "their mean diffusivity in mm²/s", "per cent of the conductivity at 300 K", "their mean participation ratio at Γ", "per cent of the infrared intensity at Γ, by the Born charges of cells 1, 2, 3, 4 and 6"], "by_wavenumber_per_cm": {"0 to 20": [2.1, 0.506, 9.7, 0.37, 0.2], "20 to 40": [8.1, 0.31, 22.6, 0.46, 1.3], "40 to 60": [10.4, 0.227, 21.2, 0.46, 2.3], "60 to 80": [11.6, 0.162, 16.8, 0.45, 3.9], "80 to 100": [10.5, 0.117, 10.9, 0.42, 5.2], "100 to 120": [8.3, 0.085, 6.2, 0.39, 5.8], "120 to 140": [4.9, 0.046, 2.0, 0.23, 3.3], "140 to 160": [3.4, 0.033, 1.0, 0.12, 8.7], "160 to 180": [4.7, 0.038, 1.5, 0.15, 9.8], "180 to 200": [7.8, 0.044, 2.8, 0.2, 14.6], "200 to 220": [7.4, 0.033, 2.0, 0.18, 9.7], "220 to 240": [4.7, 0.02, 0.8, 0.11, 6.2], "240 to 260": [4.5, 0.023, 0.8, 0.11, 10.2], "260 to 280": [5.3, 0.023, 1.0, 0.12, 9.0], "280 to 300": [4.5, 0.018, 0.6, 0.09, 6.8], "300 to 320": [1.7, 0.01, 0.1, 0.06, 2.8]}}, "dielectric_response": {"method": "Perturbation theory in r²SCAN+rVV10 by our DFT code, on one shifted k-point, with the ions' part from the harmonic modes at Γ. One soft mode can dominate that part in a cell, so these are medians over cells 1, 2, 3, 4 and 6.", "known_error": "These weren't checked against measurements, and defect levels in a quenched cell's gap can inflate them. In 99 chalcogenide cells the electronic constant was a median 6% above that of a method in VASP, and the static one 9%. In cells 1, 2, 3, 4 and 6, the program warned that the k-points may be too few for this response.", "electronic_dielectric_constant": 9.44, "static_dielectric_constant": 16.8, "mean_born_charges_e": {"As": 0.43, "Ge": 2.22, "Sb": 2.67, "Se": -1.72}}, "run_times": ["r²SCAN+rVV10 relaxation, perturbation theory with a field and Allen–Feldman sums in our DFT code, 5 runs (100 atoms): 719 to 1,113 s each on 16 vCPUs (AMD EPYC).", "r²SCAN+rVV10 relaxation, perturbation theory and Allen–Feldman sums in our DFT code (100 atoms): 873 s on 16 vCPUs (AMD EPYC)."]}